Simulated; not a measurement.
{"formula": "BaCm(PO4)2", "space_group": "C2/c", "property": "band gap", "method": {"name": "HSE06, without phonons or spin–orbit coupling", "program": "dft", "known_error": "We have no test on such magnets, and in our tests on four magnetic dioxides of actinides HSE06 missed the measured gap by 0.3 eV on average."}, "notes": ["The least direct gap is taken within one spin.", "HSE06's band edges were sought on its k-mesh, at points where the ground state's bands lie at or near their edges, and where its own levels pointed to a narrower gap. So a place that symmetry doesn't fix is usually taken from those bands, and is only rough.", "HSE06 with spin–orbit coupling isn't set up here for magnets.", "Coordinates of k are in the reciprocal axes of the conventional cell.", "The remaining notes are on the crystal's structure and ground state.", "Nearly all the compounds of Cm from which the hull is built are copies of like elements' compounds, so a missing competing phase is likelier than usual.", "A partly filled 5f shell has several states in r²SCAN, and a calculation can end in one that is up to 0.1 eV per atom above the lowest, with another gap and another ranking of the magnetic orders.", "The ground state's moments on curium are the spins alone, without the orbital moments that spin–orbit coupling brings. The real moments on curium, and their order, may be quite different, or they may vanish.", "r²SCAN can choose the wrong magnetic order in a metal."], "structure": {"cell": {"a": 12.684, "b": 5.38, "c": 9.513, "beta": 102.41}, "sites": [["Ba", "4c", 0.25, 0.25, 0], ["Cm", "4e", 0, 0.1811, 0.25], ["P", "8f", 0.0898, 0.2655, 0.6098], ["O", "8f", 0.0292, 0.1906, 0.9096], ["O", "8f", 0.1127, 0.4798, 0.1822], ["O", "8f", 0.1248, 0.2785, 0.4645], ["O", "8f", 0.1521, 0.0549, 0.7037]], "relaxed_in": "r²SCAN", "starting_structure": "a guess, made by putting other elements into another crystal's structure, with its cell estimated from like compounds, by learned potentials and a fit to DFT's volumes"}, "values": {"band_gap_eV": 0.28, "gap_type": "indirect", "valence_top_at": "near k = (1, 0.2, 0)", "conduction_bottom_at": "zone-boundary point k = (0.5, 0.5, 0)", "least_direct_gap_eV": 0.41, "least_direct_gap_at": "near k = (0.93, 0.33, 0.07)", "band_gap_with_spin_orbit_eV": null}, "ground_state": {"method": "r²SCAN", "program": "dft", "energy_above_hull_meV_per_atom": 75, "band_gap_eV": 0.0, "band_gap_with_spin_orbit_eV": 0.0, "magnetic_order": "ferromagnetic"}, "notes_on_the_results": {"notes": ["Both edges belong to the majority spin.", "The remaining notes are on the crystal's structure and ground state.", "The ground state's Fermi level lies about 0.2 eV below a gap of about 3.5 eV, with 2 holes between them for every 24 atoms. r²SCAN puts the filled 5f levels of curium too high and the empty ones too low, which can close a gap, and then makes its magnetic order unreliable. Such salts are usually insulators, so the real crystal may well have a gap."]}, "run_times": {"this_property": ["HSE06 single point with band energies, 3 runs (24 atoms, 50 k-points, spin-polarised): from 12 min (bands at 1 k-point) to 36 min (bands at 14 k-points) on 16 vCPUs (Intel Xeon), summing to 75 min.", "HSE06 single point with band energies (24 atoms, 50 k-points, bands at 11 k-points, spin-polarised): 10 min on 32 vCPUs (Intel Xeon).", "PBEsol+U single point, 2 runs (24 atoms, 9 k-points, spin-polarised): 23 to 26 s each on 4 vCPUs (Intel Xeon).", "PBEsol+U search for the lowest filling of the orbitals (24 atoms, 9 k-points, spin-polarised, light settings): 14 s on 4 vCPUs (Intel Xeon).", "Together these used 25 vCPU-hours."]}}